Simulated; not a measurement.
{"formula": "MgPdAuSn", "space_group": "F-43m", "property": "plasma frequency and Fermi velocity", "method": {"name": "r²SCAN", "program": "The DFT code and BoltzTraP2 26.3.1", "known_error": "In our tests on 28 metals, its plasma frequencies missed the measured ones by 13% in the median and were mostly too high, most of all in the magnets Fe and FeSn, at 1.7 and 2.6 times the measured."}, "notes": ["BoltzTraP2 interpolated the bands from 104 irreducible k-points. The sums over the Fermi surface are at 300 K, without spin–orbit coupling. The plasma frequency is Drude's, unscreened. All electrons are taken to have one mean free path λ, which isn't calculated. Correlations that make electrons heavier are left out."], "structure": {"cell": {"a": 6.586}, "sites": [["Mg", "4a", 0, 0, 0], ["Pd", "4c", 0.25, 0.25, 0.25], ["Au", "4d", 0.75, 0.75, 0.75], ["Sn", "4b", 0.5, 0.5, 0.5]], "relaxed_in": "r²SCAN", "starting_structure": "a calculated one from the Alexandria database"}, "values": {"plasma_frequency_eV": 6.61, "rms_fermi_velocity_1e5_m_per_s": 10.8, "resistivity_times_mean_free_path_1e-16_ohm_m2": 12.3}, "ground_state": {"method": "r²SCAN", "program": "dft", "energy_above_hull_meV_per_atom": 92, "magnetic_order": "none"}, "notes_on_the_results": {"notes": ["On their own k-mesh, these sums have 0.26 states per eV and atom at the Fermi level."]}, "run_times": {"this_property": ["r²SCAN single point with band energies, 3 runs (4 atoms, 9×9×9 k-mesh): from 9 s (bands at 45 k-points) to 44 s (bands at 320 k-points) on 4 vCPUs (Intel Xeon), summing to 79 s.", "BoltzTraP2, band interpolation and Boltzmann transport, 2 runs (4 atoms, 4 bands): 8 s (45 irreducible k-points) and 10 s (104 irreducible k-points) on 4 vCPUs (AMD EPYC).", "Together these used 6.5 vCPU-minutes."]}}